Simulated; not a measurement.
{"formula": "K4CdP2", "space_group": "R-3m", "property": "phonon spectrum", "method": {"name": "harmonic phonons by finite displacements in r²SCAN+rVV10", "program": "The DFT code for the forces and phonopy 4.13 for the interpolation, with our own scripts for the force constants and sums", "known_error": "In our tests of r²SCAN on insulators without moments, the highest optical frequency at Γ, without any longitudinal shift, was typically 1.3% from the measured one (91 crystals) and the entropy at 298 K 1.2% (62), with nine in ten within about 6 and 4%, but one soft polar mode was 30% too low."}, "notes": ["The force constants are from frozen waves at 4 distinct wavevectors, on a superlattice that is at least 11 Å across.", "The LO–TO splitting is from Born charges and ε∞ found by perturbation theory with r²SCAN.", "The optical frequencies at Γ are without the shift of the longitudinal modes.", "The sums over the modes are given whether or not the crystal survives to each temperature, and leave out anharmonicity and thermal expansion.", "An instability between the calculated wavevectors could be missed, as could a weak one to a uniform strain.", "The Debye temperature is that of a Debye spectrum with the same mean frequency, and can lie far from the usual one, which rests on the sound waves.", "The dispersion's lines are in the reciprocal axes of the conventional cell, and run from Γ up to the wave that doubles the primitive cell. A point with * is interpolated, which is least sure for the lowest branches, and can make a real mode imaginary. At ζ = 0 the longitudinal modes have their shift for that direction.", "Wavevectors q are in the reciprocal axes of the conventional cell.", "The remaining notes are on the crystal's structure and ground state.", "The gap in r²SCAN+rVV10 is typically 20 to 30% too narrow, by our tests."], "structure": {"cell": {"a": 5.64, "c": 26.948}, "sites": [["K", "6c", 0, 0, 0.2079], ["K", "6c", 0, 0, 0.3925], ["Cd", "3a", 0, 0, 0], ["P", "6c", 0, 0, 0.0887]], "relaxed_in": "r²SCAN+rVV10", "starting_structure": "a calculated one from the Materials Project"}, "values": {"has_imaginary_modes": false, "highest_frequency_cm-1": 380, "optical_frequencies_at_gamma_cm-1": [52, 52, 71, 77, 82, 82, 116, 120, 120, 124, 124, 126, 156, 156, 162, 162, 324, 349], "highest_longitudinal_frequency_at_gamma_cm-1": 380, "frequencies_at_zone_boundary_cm-1": {"q = (0, 0, 3/2)": [29, 29, 31, 31, 56, 76, 88, 88, 92, 114, 118, 119, 119, 124, 124, 156, 156, 163, 163, 329, 377], "q = (1/2, 0, 1/2)": [40, 49, 51, 56, 77, 79, 88, 90, 101, 103, 113, 116, 119, 140, 141, 154, 157, 164, 171, 317, 348], "q = (0, 1/2, 1)": [43, 52, 56, 64, 74, 78, 88, 90, 95, 102, 116, 116, 119, 129, 140, 156, 160, 165, 171, 316, 355]}, "dispersion_cm-1": {"(ζ, 0, 0)": {"ζ = 0": [0, 0, 0, 52, 52, 71, 77, 82, 85, 117, 120, 120, 123, 123, 126, 156, 156, 162, 200, 324, 349], "ζ = 3/8*": [39, 46, 49, 58, 74, 74, 88, 92, 100, 102, 112, 119, 121, 128, 136, 156, 157, 164, 181, 318, 348], "ζ = 3/4*": [43, 44, 50, 53, 67, 68, 84, 92, 98, 108, 109, 116, 122, 123, 129, 156, 162, 164, 175, 319, 362], "ζ = 9/8*": [24, 35, 44, 48, 56, 70, 83, 85, 93, 109, 119, 120, 121, 124, 125, 156, 158, 163, 171, 324, 372], "ζ = 3/2": [43, 52, 56, 64, 74, 78, 88, 90, 95, 102, 116, 116, 119, 129, 140, 156, 160, 165, 171, 316, 355]}, "(ζ, ζ, 0)": {"ζ = 0": [0, 0, 0, 52, 52, 71, 77, 82, 85, 117, 120, 120, 123, 123, 126, 156, 156, 162, 200, 324, 349], "ζ = 1/6*": [32, 42, 51, 60, 65, 74, 79, 95, 97, 107, 112, 120, 120, 126, 128, 157, 158, 163, 188, 320, 348], "ζ = 1/4*": [44, 47, 53, 59, 71, 84, 86, 94, 97, 107, 118, 120, 121, 133, 135, 153, 156, 163, 175, 318, 348], "ζ = 1/3*": [47, 49, 57, 65, 68, 84, 86, 90, 102, 106, 121, 121, 123, 132, 142, 153, 154, 164, 165, 316, 351], "ζ = 1/2": [43, 52, 56, 64, 74, 78, 88, 90, 95, 102, 116, 116, 119, 129, 140, 156, 160, 165, 171, 316, 355]}, "(0, 0, ζ)": {"ζ = 0": [0, 0, 0, 52, 52, 77, 79, 82, 82, 117, 120, 120, 123, 123, 141, 156, 156, 162, 162, 324, 380], "ζ = 3/8*": [7, 7, 21, 50, 50, 76, 80, 83, 83, 116, 120, 120, 124, 124, 138, 156, 156, 162, 162, 325, 379], "ζ = 3/4*": [15, 15, 39, 44, 44, 76, 82, 85, 85, 116, 120, 120, 124, 124, 131, 156, 156, 163, 163, 326, 378], "ζ = 9/8*": [22, 22, 38, 38, 52, 76, 87, 87, 87, 116, 119, 119, 122, 124, 124, 156, 156, 163, 163, 328, 377], "ζ = 3/2": [29, 29, 31, 31, 56, 76, 88, 88, 92, 114, 118, 119, 119, 124, 124, 156, 156, 163, 163, 329, 377]}}, "density_of_states": {"bin_width_cm-1": 20, "percent_of_modes": [0, 3, 14, 10, 14, 15, 14, 10, 9, 1, 0, 0, 0, 0, 0, 4, 1, 4, 1]}, "mean_frequency_cm-1": 127, "mean_frequency_by_element_cm-1": {"K": 102, "Cd": 96, "P": 191}, "debye_temperature_of_the_mean_frequency_K": 243, "widest_gap_cm-1": 116, "branch_groups": [{"branches": 15, "range_cm-1": [0, 144], "kinetic_energy_percent": {"K": 72, "Cd": 18, "P": 10}}, {"branches": 4, "range_cm-1": [152, 200], "kinetic_energy_percent": {"P": 69, "K": 31}}, {"branches": 1, "range_cm-1": [316, 329], "kinetic_energy_percent": {"P": 99}}, {"branches": 1, "range_cm-1": [348, 380], "kinetic_energy_percent": {"P": 70, "Cd": 30}}], "zero_point_energy_meV_per_atom": 23.5, "vibrational_free_energy_meV_per_atom": {"50 K": 22, "100 K": 16, "200 K": -11, "298 K": -49, "600 K": -209, "1000 K": -482}, "vibrational_entropy_J_per_K_mol_atoms": {"50 K": 7.0, "100 K": 17.8, "200 K": 32.5, "298 K": 41.8, "600 K": 58.9, "1000 K": 71.5}, "isochoric_heat_capacity_J_per_K_mol_atoms": {"50 K": 11.7, "100 K": 18.9, "200 K": 22.9, "298 K": 23.9, "600 K": 24.7, "1000 K": 24.8}, "isochoric_specific_heat_at_298_K_J_per_g_K": 0.507, "mean_on_site_force_constant_N_per_m": {"K": 27, "Cd": 115, "P": 84}, "rms_displacement_along_one_axis_at_298_K_Å": {"K": 0.176, "Cd": 0.145, "P": 0.145}, "rms_displacement_along_one_axis_at_0_K_Å": {"K": 0.07, "Cd": 0.049, "P": 0.063}, "rms_displacement_by_axis_at_298_K_Å": {"K": {"c": 0.202, "perpendicular to c": 0.161}, "Cd": {"c": 0.129, "perpendicular to c": 0.152}, "P": {"c": 0.131, "perpendicular to c": 0.152}}}, "measured": ["The measured highest infrared-active phonon that isn't an LO mode is 355 cm⁻¹, the highest infrared-active mode, by far-infrared spectroscopy, on a powder pressed in polyethylene (Eisenmann and Somer, Zeitschrift für Naturforschung B, 1989).", "A measured frequency includes anharmonicity, which a harmonic one leaves out, and a mode that the measurement doesn't see can lie higher.", "Measured: highest zone-centre phonon 355 cm⁻¹ (powder, far-infrared absorption)."], "ground_state": {"method": "r²SCAN+rVV10", "program": "dft", "energy_above_hull_meV_per_atom": 0, "magnetic_order": "none"}, "notes_on_the_results": {"notes": ["The zone's boundary is listed only where a wave doubles the cell. The softest mode there has 67% of its kinetic energy on K and 33% on P, and moves the atoms mostly perpendicular to c."]}, "run_times": {"this_property": ["r²SCAN+rVV10 single point (7 atoms, 128 k-points): 8 s on 4 vCPUs (AMD EPYC).", "r²SCAN+rVV10 single point, 28 runs: from 7 s (7 atoms, 128 k-points) to 18 s (14 atoms, 64 k-points) on 16 vCPUs (AMD EPYC), summing to 6.1 min.", "r²SCAN DFPT permittivity and Born charges with their ground state (7 atoms, 108 k-points, further k-points of its own for the field's response): 23 s on 16 vCPUs (AMD EPYC).", "phonopy, phonon spectrum and thermal properties from given force constants (7 atoms): 2 s on 4 vCPUs (Intel Xeon).", "phonopy, phonon density of states from given force constants (7 atoms): 1 s on 4 vCPUs (Intel Xeon).", "phonopy, phonon dispersion from given force constants (7 atoms): 1 s on 4 vCPUs (Intel Xeon).", "Together these used 1.7 vCPU-hours."]}}